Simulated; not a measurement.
{"formula": "BaBe(AsO4)F", "space_group": "Cc", "property": "band gap", "method": {"name": "HSE06, without phonons or spin–orbit coupling, but for the values that name the coupling", "program": "dft"}, "notes": ["Coordinates of k are in the reciprocal axes of the conventional cell."], "values": {"band_gap_eV": 6.66, "gap_type": "indirect", "valence_top_at": "zone-boundary point k = (0, 1, 0)", "conduction_bottom_at": "Γ", "least_direct_gap_eV": 6.89, "least_direct_gap_at": "Γ", "band_gap_with_spin_orbit_eV": 6.67}, "structure": {"cell": {"a": 7.017, "b": 7.029, "c": 9.272, "beta": 111.22}, "sites": [["Ba", "4a", 0, 0.1254, 0], ["Be", "4a", 0.0918, 0.3751, 0.661], ["As", "4a", 0.4336, 0.134, 0.8329], ["O", "4a", 0.0229, 0.4176, 0.8065], ["O", "4a", 0.1001, 0.1954, 0.336], ["O", "4a", 0.2068, 0.1704, 0.6872], ["O", "4a", 0.3923, 0.1302, 0.002], ["F", "4a", 0.2382, 0.4661, 0.1447]], "relaxed_in": "r²SCAN", "starting_structure": "a calculated one from the Open Quantum Materials Database"}, "ground_state": {"method": "r²SCAN", "program": "dft", "energy_above_hull_meV_per_atom": 0, "band_gap_eV": 5.46, "magnetic_order": "none"}, "notes_on_the_results": {"notes": ["The gap with spin–orbit coupling is HSE06's, plus the 0.01 eV that the coupling adds to the gap in r²SCAN on this structure."], "on_the_method": {"known_error": "In our tests on 19 crystals other than halides to which it gave over 6 eV, HSE06 missed the measured gap, mostly an edge of absorption, by 0.65 eV on average, and was usually too narrow."}}, "run_times": {"this_property": ["HSE06 single point with band energies (16 atoms, 30 k-points, bands at 4 k-points): 12 s on 16 vCPUs (AMD EPYC).", "r²SCAN+SOC single point with band energies (16 atoms, 48 k-points, with a search for the band edges over many further k-points): 28 s on 16 vCPUs (AMD EPYC).", "Together these used 11 vCPU-minutes.", "Of these, the runs added for a study of the band edges with spin–orbit coupling (methods run: r²SCAN+SOC) used 7.5 vCPU-minutes.", "A calculation may also rest on runs that weren't added for it."]}}